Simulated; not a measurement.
{"formula": "Nb3B4", "space_group": "Immm", "property": "vacancy", "of": {"defect": "Nb vacancy", "site": ["Nb", "2a", 0, 0, 0], "charge": 0}, "method": {"name": "r²SCAN supercell, relaxed in a fixed cell", "program": "dft", "known_error": "In 25 pure metals the vacancy's energy was 0.3 eV from the measured one on average and up to 1.1 eV off; no alloy or metallic compound was checked, and of magnetic compounds only two oxides, whose O vacancies were 0.3 and 0.9 eV too high."}, "notes": ["It is in a supercell of 63 atoms that repeats every 9.4 Å.", "In the compound the chemical potential of Nb is at most its element's, and wherever it is lower, the vacancy costs less by as much.", "An element's sites are numbered in the order in which the structure lists them."], "values": {"formation_energy_with_its_atom_put_in_its_element_eV": 3.34, "the_same_with_no_atom_moved_eV": 3.51, "element_as": "bcc Nb (space group Im-3m)", "change_of_net_moment_muB": 0.0}, "structure": {"cell": {"a": 3.145, "b": 3.304, "c": 14.088}, "sites": [["Nb", "2a", 0, 0, 0], ["Nb", "4j", 0.5, 0, 0.185], ["B", "4i", 0, 0, 0.4359], ["B", "4j", 0.5, 0, 0.3675]], "relaxed_in": "r²SCAN", "starting_structure": "a calculated one from the Materials Project"}, "ground_state": {"method": "r²SCAN", "program": "dft", "energy_above_hull_meV_per_atom": 0, "magnetic_order": "none"}, "notes_on_the_results": {"notes": ["Of the sites that DFT relaxed, the cheapest is Nb1.", "Relaxing moves the nearest atoms: 12 B by 0.04 Å inwards on average.", "A learned potential (PET-OMat) gave DFT its first guesses, and found no other low minimum by pushing the atoms around this vacancy. Also relaxed: Nb2, 0.33 eV higher (its largest move is B's 0.09 Å)."]}, "run_times": {"this_property": ["The learned potential PET-OMat, relaxations of a supercell with a vacancy (62 atoms, 2 defect positions): 22 s on 16 vCPUs (Intel Xeon).", "r²SCAN relaxation in a fixed cell, 3 runs (3×3×3 k-mesh): from 70 s (62 atoms, 4 steps) to 2.1 min (62 atoms, 5 steps) on 16 vCPUs (Intel Xeon), summing to 5.1 min.", "r²SCAN single point, 8 runs: from 21 s (62 atoms, 3×3×3 k-mesh) to 2.3 min (62 atoms, 3×3×3 k-mesh, spin-polarised) on 16 vCPUs, summing to 8.3 min.", "r²SCAN single point (7 atoms, 243 k-points): 4 s on 4 vCPUs (Intel Xeon).", "Together these used 3.7 vCPU-hours.", "Its runs, timed or not, include those on the perfect crystal, but not any shared ones behind its element's energy."]}}